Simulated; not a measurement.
{"formula": "ZnGa9Al2", "space_group": "P4/mmm", "property": "plasma frequency and Fermi velocity", "method": {"name": "r²SCAN", "program": "The DFT code and BoltzTraP2 26.3.1", "known_error": "In our tests on 28 metals, its plasma frequencies missed the measured ones by 13% in the median and were mostly too high, most of all in the magnets Fe and FeSn, at 1.7 and 2.6 times the measured."}, "notes": ["BoltzTraP2 interpolated the bands from 11583 irreducible k-points. The sums over the Fermi surface are at 300 K, without spin–orbit coupling. The plasma frequency is Drude's, unscreened. All electrons are taken to have one mean free path λ, which isn't calculated. Correlations that make electrons heavier are left out."], "structure": {"cell": {"a": 5.092, "c": 8.097}, "sites": [["Zn", "1a", 0, 0, 0], ["Ga", "1c", 0.5, 0.5, 0], ["Ga", "2e", 0, 0.5, 0.5], ["Ga", "2h", 0.5, 0.5, 0.3334], ["Ga", "4i", 0, 0.5, 0.1662], ["Al", "2g", 0, 0, 0.3304]], "relaxed_in": "r²SCAN", "starting_structure": "a calculated one from the Alexandria database"}, "values": {"plasma_frequency_eV": 11.08, "rms_fermi_velocity_1e5_m_per_s": 14.6, "resistivity_times_mean_free_path_1e-16_ohm_m2": 6.13, "lowest_plasma_frequency_eV": 10.77, "highest_plasma_frequency_eV": 11.67, "resistivity_times_mean_free_path_along_best_axis_1e-16_ohm_m2": 5.53, "resistivity_times_mean_free_path_along_worst_axis_1e-16_ohm_m2": 6.49}, "ground_state": {"method": "r²SCAN", "program": "dft", "energy_above_hull_meV_per_atom": 153, "magnetic_order": "none"}, "notes_on_the_results": {"notes": ["The plasma frequency is 10.77 eV in the ab plane and 11.67 along c, with a root mean square of 11.08. On their own k-mesh, these sums have 0.38 states per eV and atom at the Fermi level.", "The resistivity times λ is 6.49 × 10⁻¹⁶ Ω m² in the ab plane and 5.53 along c, with a harmonic mean of 6.13."]}, "run_times": {"this_property": ["r²SCAN single point with band energies (12 atoms, 216 k-points, bands at 50 k-points): 29 s on 4 vCPUs (Intel Xeon).", "r²SCAN single point with band energies, 19 runs (12 atoms, 216 k-points): from 11 s (bands at 320 k-points) to 1.9 min (bands at 1,387 k-points) on 16 vCPUs, summing to 15 min.", "BoltzTraP2, band interpolation and Boltzmann transport, 5 runs (12 atoms, 10 bands): from 12 s (105 irreducible k-points) to 32 s (1,547 irreducible k-points) on 4 vCPUs (AMD EPYC), summing to 90 s.", "BoltzTraP2, band interpolation and Boltzmann transport, 2 runs (12 atoms, 10 bands): 95 s (4,161 irreducible k-points) and 13 min (11,583 irreducible k-points) on 32 vCPUs.", "Together these used 12 vCPU-hours."]}}